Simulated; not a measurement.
{"formula": "LaAu2Zn", "space_group": "Pnma", "property": "optical response and colour of a metal", "method": {"name": "r²SCAN", "program": "dft", "known_error": "In our tests on 21 metals, its reflectance near 633 nm missed the measured one by 4 percentage points in the median, but by 19 to 28 in copper, TiN and AuAl₂, and in an earlier test by 38 in VN."}, "notes": ["The spectrum is that of independent particles, without local fields or spin–orbit coupling. The free electrons' damping isn't calculated, but taken as 0.1 eV. The transitions between bands are smeared by 0.1 eV, and their lifetimes, which would smooth peaks and dips, are left out.", "A reflectance is a flat surface's at normal incidence, and the colour is that of its mirror reflection in daylight. They and ε are means over polarisations. The film is free-standing and has that mean ε, and the sunlight is AM1.5G. The sphere is far smaller than the wavelength, and a value for a range is a mean over photon energy.", "r²SCAN puts the filled d bands of Au too high, so any transitions from them begin too low, in a true metal by some tenths of an eV. r²SCAN misplaces the f levels of La, so the transitions from or to them are unreliable.", "The lowest plasmon is taken as the first energy at which ε₁ rises through zero with an ε₂ under 2, or under 5 if that zero is sharp. The strongest peak of energy loss can lie far higher. Over 8 eV ε₁ often grazes zero, so the plasmon can be many eV wide, and another zero could have counted. Its energy hasn't been tested against measurement."], "values": {"unscreened_plasma_energy_of_free_electrons_eV": 2.42, "least_unscreened_plasma_energy_over_polarisations_eV": 2.3, "polarisation_of_plasmon_and_onset": "along c", "lowest_plasmon_eV": 11.13, "interband_onset_eV": null, "reflectance_percent": {"450 nm": 51, "550 nm": 58, "633 nm": 60, "650 nm": 61}, "permittivity_at_633_nm": {"ε1": -6.1, "ε2": 19}, "interband_ε2": {"0.5 eV": 83, "0.75 eV": 66, "1 eV": 46, "1.25 eV": 34, "1.5 eV": 28, "2 eV": 18, "3 eV": 8.8, "5 eV": 8.3}, "plasmonic_quality_−ε1/ε2_at_633_nm": 0.32, "colour_CIELAB": {"L*": 81, "a*": -2, "b*": 6, "C*": 6}, "sunlight_absorbed_by_an_opaque_piece_percent": 39, "daylight_through_a_10_nm_film_percent": 26, "width_of_hyperbolic_range_eV": 0.0, "absorption_of_a_small_sphere_in_water_um2_per_um3": {"400 to 700 nm": 21, "700 to 1350 nm": 4.6}, "mean_interband_ε2_from_800_to_2500_nm": 50}, "structure": {"cell": {"a": 8.093, "b": 7.276, "c": 5.781}, "sites": [["La", "4c", 0.0463, 0.25, 0.1468], ["Au", "8d", 0.1817, 0.0548, 0.5989], ["Zn", "4c", 0.3856, 0.25, 0.8597]], "relaxed_in": "r²SCAN", "starting_structure": "a calculated one from the Open Quantum Materials Database"}, "ground_state": {"method": "r²SCAN", "program": "dft", "energy_above_hull_meV_per_atom": 19, "magnetic_order": "none"}, "notes_on_the_results": {"notes": ["The free electrons' plasma energy is 2.42 eV (2.3 along a, 2.4 along b and 2.6 along c). The plasmon is given for light polarised along c, where the crystal conducts best. That polarisation's ε₁ first rises through zero at 0.59 eV, but with an ε₂ of 56 that is too damped to count as a plasmon. The lowest zero that is sharp, or has little loss, is the plasmon at 11.13 eV.", "Up to 8 eV, the mean ε₂ of the transitions between bands has a local peak of 8.4 at 4.9 eV. For light polarised along c, the ε₂ of the transitions between bands is already over 1 at 0.3 eV, the lowest energy that is looked at, so no onset is given. A clear window, in which it stays under 1 just above the plasmon, is looked for only where the plasmon lies under 5 eV.", "At 633 nm, depending on the polarisation, it reflects 61% along a, 61% along b and 58% along c, a contrast of 4 points by the unrounded values.", "Between 0.5 and 5 eV, a small sphere of it in water absorbs with its most prominent peak at 3.80 eV, where its cross-section for each volume is 54 μm² per μm³ and ε is −1.2 + 5.7i for the polarisation that absorbs most. The sphere's plasmon needs ε₁ near −3.5 and a small ε₂.", "From 4.36 eV to 4.99 eV, ε₁ is negative for one polarisation and positive for another, and that is the widest of several such stretches. But to count as hyperbolic it has to be larger in size than ε₂ in both, and no such range is 0.05 eV wide. Within that stretch it comes nearest at 4.64 eV, where ε is 1.2 + 7.6i along a, 0.95 + 9.2i along b and −1.1 + 7.3i along c.", "The remaining notes are on the crystal's structure and ground state.", "The crystal lies 19 meV per atom above another structure of this formula, one built by analogy with a form of PrAu₂Zn, in space group Pnma too but with its atoms arranged differently."]}, "run_times": {"this_property": ["r²SCAN single point with independent-particle optics (16 atoms, 180 k-points, 90-point k-mesh for the optics, 269 bands, k·p interpolation between the k-points): 5.4 min on 4 vCPUs (Intel Xeon)."]}}